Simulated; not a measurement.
{"formula": "Sc3AsS", "space_group": "Pnma", "property": "magnetic moments under pressure", "method": {"name": "r²SCAN, from cells of slightly less and more volume with the shape and atoms relaxed, at 0 K", "program": "dft", "known_error": "In our tests of r²SCAN on three strongly magnetic metals, the net moment's fall with pressure was within 12% of the measured one in two of them, but three times too small in YFe₂, and in 29 crystals whose d ln m/d ln V was 1 or more, another meta-GGA found no magnetic order in half, and typically differed by a factor of two in the rest."}, "caution": "The crystal's structure or ground state is in some doubt; see the notes after the results.", "values": {"log_moment_slope_with_log_volume": 1.22, "hydrostatic_bulk_modulus_GPa": 87.4}, "structure": {"cell": {"a": 7.128, "b": 3.784, "c": 14.22}, "sites": [["Sc", "4c", -0.0023, 0.25, 0.0992], ["Sc", "4c", 0.1406, 0.25, 0.5639], ["Sc", "4c", 0.3399, 0.25, 0.7766], ["As", "4c", 0.3796, 0.25, 0.2047], ["S", "4c", 0.2526, 0.25, 0.9526]], "relaxed_in": "r²SCAN", "starting_structure": "a calculated one from the Alexandria database"}, "ground_state": {"method": "r²SCAN", "program": "dft", "energy_above_hull_meV_per_atom": 31, "magnetic_order": "antiferromagnetic", "kind_of_order_is_decided_in_this_method": false}, "notes_on_the_results": {"notes": ["With 2% less and more volume (steps of 0.02 in ln V), and the shape and atoms relaxed, in the same magnetic order, the pressure changes by +1.84 and −1.66 GPa, which is a bulk modulus of 87.4 GPa. Each 1% of volume changes a by 0.43%, b by 0.25% and c by 0.33%.", "The integral of the spin density's size, which is 0.12 μB per atom, changes by −2.45% when squeezed and by +2.44% when stretched, so d ln m/d ln V is 1.22.", "The remaining notes are on the crystal's structure and ground state.", "The magnetic order is undecided, since the lowest states are too close to rank with confidence. DFT often gives a metal weak moments that the real one lacks, so this one's may not be real."]}, "run_times": {"this_property": ["r²SCAN relaxation in a fixed cell, 6 runs (20 atoms, 252 k-points, spin-polarised): from 93 s (3 steps) to 3.7 min (5 steps) on 16 vCPUs (AMD EPYC), summing to 15 min."]}}